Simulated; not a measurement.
{"formula": "BiSc6Se2S3", "space_group": "C2/m", "property": "relaxed structure and formation energy", "method": {"name": "r²SCAN", "program": "dft", "known_error": "On compounds other than oxides and halides in our tests, it missed measured formation enthalpies by 0.06 eV per atom and volumes by 1.6% on average. Its competing phases and elements may have used any of our builds. Put on one zero, their energies agreed within 0.13 meV per atom in nine of ten, but about one magnetic run in fifty ended in another state."}, "notes": ["A learned potential took the relaxation's first steps, and DFT finished it. No distortion of lower symmetry was looked for, except any that an order of spins or orbitals brings, so the crystal may be unstable against one.", "The values with spin–orbit coupling rest on a further run, with no atom moved. All the others leave it out.", "The hull is built from a list of measured and predicted phases of these elements, in the same method. Most of those were relaxed by a learned potential and then loosely by DFT, which in a few left the potential's cell as it was.", "In our tests the cohesive energies of 22 transition metals missed by 0.4 eV per atom on average, and a compound carries its elements' errors in proportion.", "Without spin–orbit coupling, which lowers free atoms of Tl, Pb, Bi and Po, the cohesive energy is too high.", "The states at the Fermi level are averaged over about 0.1 eV.", "A label such as Sc1 counts that element's sites, in the structure's order.", "Our list of phases has no other structure of this formula, so none was compared."], "values": {"formation_energy_eV_per_atom": -1.764, "energy_above_hull_meV_per_atom": 77, "cohesive_energy_eV_per_atom": 5.13, "band_gap_eV": 0.0, "states_at_fermi_level_per_eV_per_atom": 0.42, "unenhanced_sommerfeld_coefficient_mJ_per_K2_per_mol_of_atoms": 0.99, "density_g_per_cm3": 5.07, "volume_Å3_per_atom": 20.02, "magnetic_order": "none", "formation_energy_with_spin_orbit_eV_per_atom": -1.761, "band_gap_with_spin_orbit_eV": 0.0, "states_at_fermi_level_with_spin_orbit_per_eV_per_atom": 0.42, "dimensions_of_bonding": 3, "is_polar": false, "nearest_neighbours_Å": {"Sc–S": 2.55, "Sc–Se": 2.78, "Bi–Sc": 2.89}, "neighbours": {"Bi": "6 Sc (4 at 2.89 and 2 at 2.90 Å) [octahedron, angles 82 to 98°]", "Sc1": "3 S (2 at 2.61 and 1 at 2.63 Å), 3 Se (1 at 2.78 and 2 at 2.81 Å) and 3 Sc (2 at 3.56 and 1 at 3.59 Å) [ScS₃Se₃ octahedron, angles 85 to 94°]", "Sc2": "3 S (1 at 2.56 and 2 at 2.62 Å), 2 Se at 2.85 Å, 1 Bi at 2.90 Å and 3 Sc (2 at 3.45 and 1 at 3.59 Å)", "Sc3": "3 S (2 at 2.55 and 1 at 2.60 Å), 1 Se at 2.86 Å, 2 Bi at 2.89 Å and 3 Sc (1 at 3.40 and 2 at 3.56 Å)", "Se": "6 Sc at 2.78 to 2.86 Å", "S1": "6 Sc (4 at 2.55 and 2 at 2.63 Å)", "S2": "6 Sc at 2.56 to 2.62 Å"}, "shortest_distances_of_other_pairs_Å": {"Bi–Bi": 3.8}, "lowest_mixture_of_other_formulas": [{"formula": "Sc2SeS", "space_group": "P6_3/mmc", "share_of_atoms": 0.667, "formation_energy_eV_per_atom": -2.017, "structure_is_by_analogy": true}, {"formula": "ScBi", "space_group": "P6_3/mmc", "share_of_atoms": 0.167, "formation_energy_eV_per_atom": -0.85, "structure_is_from": "our own calculations"}, {"formula": "ScS", "space_group": "P6_3/mmc", "share_of_atoms": 0.167, "formation_energy_eV_per_atom": -2.123, "structure_is_by_analogy": true}], "energy_above_that_mixture_meV_per_atom": 77}, "structure": {"cell": {"a": 16.826, "b": 3.802, "c": 7.757, "beta": 104.45}, "sites": [["Bi", "2a", 0, 0, 0], ["Sc", "4i", 0.1615, 0, 0.596], ["Sc", "4i", 0.1773, 0, 0.0663], ["Sc", "4i", 0.4936, 0, 0.2775], ["Se", "4i", 0.3318, 0, 0.6663], ["S", "2c", 0, 0, 0.5], ["S", "4i", 0.3341, 0, 0.1719]], "relaxed_in": "r²SCAN", "before_relaxation": {"source": "a calculated one from the Alexandria database", "space_group": "C2/m", "cell": {"a": 16.871, "b": 3.792, "c": 7.815, "beta": 104.55}, "sites": [["Bi", "2a", 0, 0, 0], ["Sc", "4i", 0.1619, 0, 0.5962], ["Sc", "4i", 0.1781, 0, 0.0653], ["Sc", "4i", 0.4938, 0, 0.2805], ["Se", "4i", 0.3322, 0, 0.6678], ["S", "2c", 0, 0, 0.5], ["S", "4i", 0.3347, 0, 0.1728]]}}, "notes_on_the_results": {"notes": ["Through its 3 Se and 3 S, Sc1 shares edges with 12 Sc, and corners with 6 Sc (Sc–S/Se–Sc 177 to 180°). Through its 2 Se and 3 S, Sc2 shares edges with 8 Sc, and corners with 9 Sc (Sc–S/Se–Sc 96 to 180°). Through its 1 Se and 3 S, Sc3 shares edges with 5 Sc, and corners with 10 Sc (Sc–S/Se–Sc 96 to 180°). That count leaves out Bi.", "The formation energy is relative to rhombohedral Bi, hcp Sc (ferromagnetic in r²SCAN, unlike the real metal; the moments lower that metal by about 40 meV per Sc atom), trigonal Se and orthorhombic S₈.", "No lower state came from starting with parallel spins."]}, "run_times": {"relaxation_and_ground_state": ["The learned potential PET-MAD, first guess at the structure, which DFT may not use (12 atoms): 13 s on 4 vCPUs (AMD EPYC).", "r²SCAN single point, 2 runs (12 atoms): 14 s (135 k-points, light settings) and 15 s (36 k-points, spin-polarised) on 4 vCPUs (AMD EPYC).", "r²SCAN single point, 3 runs (12 atoms): from 8 s (135 k-points, spin-polarised, light settings) to 12 s (450 k-points) on 16 vCPUs (AMD EPYC), summing to 29 s.", "r²SCAN relaxation (12 atoms, 160 k-points, 5 steps): 14 s on 16 vCPUs (AMD EPYC).", "r²SCAN single point with band energies (12 atoms, 200 k-points, bands at 282 k-points): 14 s on 16 vCPUs (AMD EPYC).", "r²SCAN single point with density of states (12 atoms, 96 k-points, 768-point k-mesh for the density of states): 14 s on 16 vCPUs (AMD EPYC).", "r²SCAN+SOC single point with density of states (12 atoms, 96 k-points, 768-point k-mesh for the density of states): 49 s on 16 vCPUs (AMD EPYC).", "Together these used 35 vCPU-minutes."]}}